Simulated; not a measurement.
{"formula": "GdScGe", "space_group": "I4/mmm", "property": "Mössbauer parameters", "of": {"nucleus": "155Gd"}, "method": {"name": "r²SCAN", "program": "dft", "known_error": "In our tests its isomer shifts missed 17 measured ones by 0.02 mm/s on average, of a range of 0.7."}, "notes": ["The parameters are for atoms at rest. Velocities are for the γ ray of 86.5 keV. The coupling is eQVzz, for the ground level's tabulated quadrupole moment Q of +1270 mb (Stone, IAEA, INDC(NDS)-0833, 2021).", "The isomer shift is against a source in SmPd₃, from the density at the nucleus by a straight line that is fitted to the measured shifts of 17 sites. Thirteen of those sites are in closely related silicides, and none is in an oxide. In our tests on three metals, Vzz was 0.4 to 1.6 times the measured one.", "Spin–orbit coupling is left out, which can move the gradients at and beside Gd. In our tests it moved some heavy elements' by next to nothing, and Bi's in Bi₂Se₃ by over half.", "The gradients are those of the magnetic state, whose order, uneven filling of the orbitals or slight distortion can give a site a gradient or an asymmetry that the structure's symmetry forbids.", "The remaining notes are on the crystal's structure and ground state.", "A real form can lie above another if it is made at high pressure or temperature. DFT can also misrank two forms, as r²SCAN puts rutile above anatase, and hcp Co above bcc.", "r²SCAN can choose the wrong magnetic order in a metal."], "caution": "The crystal's structure or ground state is in some doubt; see the notes after the results.", "structure": {"cell": {"a": 4.25, "c": 15.673}, "sites": [["Gd", "4e", 0, 0, 0.1782], ["Sc", "4c", 0, 0.5, 0], ["Ge", "4e", 0, 0, 0.3753]], "relaxed_in": "r²SCAN", "starting_structure": "a calculated one from the Materials Project"}, "values": {"sites": {"Gd": {"isomer_shift_mm_per_s": 0.45, "quadrupole_coupling_mm_per_s": -2.01, "Vzz_1e21_V_per_m2": -4.56, "asymmetry": 0, "Vzz_axis": "along c (towards a neighbouring Ge)"}}}, "ground_state": {"method": "r²SCAN", "program": "dft", "energy_above_hull_meV_per_atom": 21, "magnetic_order": "ferromagnetic"}, "notes_on_the_results": {"notes": ["No hyperfine field is given, since in our tests at Eu and Gd its contact part was 3 to 8 times the whole measured field.", "The remaining notes are on the crystal's structure and ground state.", "The crystal lies 21 meV per atom above another structure of this formula, one from our own calculations in space group Pnma."]}, "run_times": {"this_property": ["r²SCAN single point with electric field gradients, 2 runs (6 atoms, spin-polarised): 41 s (3,087 k-points) and 42 s (1,600 k-points) on 16 vCPUs."]}}